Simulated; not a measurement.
{"formula": "K4Dy3PuS8", "space_group": "R-3m", "property": "relaxed structure and formation energy", "method": {"name": "r²SCAN+rVV10", "program": "our DFT code", "known_error": "On compounds of Pa to Cm in our tests, with or without rVV10, it missed over 50 measured formation enthalpies by 0.07 to 0.08 eV per atom and 147 volumes by 2.2% on average."}, "notes": ["A learned potential took the relaxation's first steps, and DFT finished it. No distortion of lower symmetry was looked for, except any that an order of spins or orbitals brings, so the crystal may be unstable against one.", "The values with spin–orbit coupling rest on a further run, with no atom moved and the spins started along c. All the others leave it out.", "The hull is built from a list of measured and predicted phases of these elements, in the same method. Most of those were relaxed by a learned potential and then loosely by DFT, which in a few left the potential's cell as it was.", "The density takes Pu's mass number as 244.", "A label such as K1 counts that element's sites, in the structure's order.", "Our list of phases has no other structure of this formula, so none was compared.", "Dy is calculated as trivalent, with its 4f electrons held in the core, so their moment and levels are left out. Its PAW file is pslibrary's, regenerated with an added f projector that was set by agreement with VASP.", "Holding 4f in the core leaves false steps in formation energy from one lanthanide to the next. The energy above the hull mostly cancels these steps. A frozen 4f shell overstates the lanthanides' contraction. In our r²SCAN tests against measured cells, insulators' volumes were typically 2% too large with Pr or Nd and 1 to 2% too small with Dy to Tm, against 0.5% too large with Y, La or Lu.", "A partly filled 5f shell has several states in r²SCAN, and a calculation can end in one that is up to 0.1 eV per atom above the lowest, with another gap and another ranking of the magnetic orders.", "The moments on plutonium are the spins alone, without the orbital moment, which opposes the spin and is usually as large or larger. The real moments on plutonium, and their order, may be quite different, or they may vanish. With five 5f electrons plutonium's real moment is about 1 μB at most, and with six it is zero, so a larger spin here doesn't mean a larger real moment.", "Plutonium has no stable isotope, so this crystal is radioactive.", "Whether the band gap is direct is left open, since the calculated cell is nearly 4 copies of a smaller one, whose bands it folds together. r²SCAN puts the filled 5f levels of plutonium too high and the empty ones too low, so the real gap may be much wider than r²SCAN's.", "The formation energy isn't corrected for spin–orbit coupling.", "With spin–orbit coupling a gap in r²SCAN+rVV10 is usually too narrow, so it needn't be nearer the real one than the gap without.", "Its values with spin–orbit coupling are our DFT code's without it, plus the changes that VASP finds in r²SCAN, since our DFT code can't add it with our PAW files that hold 4f electrons in the core.", "r²SCAN+rVV10 can choose the wrong magnetic order, or give one to a crystal that really has none."], "caution": "Some of these results are doubtful; see the notes after them.", "structure": {"cell": {"a": 8.092, "c": 21.768}, "sites": [["K", "3a", 0, 0, 0], ["K", "9e", 0.5, 0, 0], ["Dy", "9d", 0.5, 0, 0.5], ["Pu", "3b", 0, 0, 0.5], ["S", "6c", 0, 0, 0.2347], ["S", "18h", 0.1641, 0.8359, 0.0984]], "relaxed_in": "r²SCAN+rVV10", "before_relaxation": {"source": "a calculated one from the Alexandria database", "space_group": "R-3m", "cell": {"a": 8.148, "c": 22.068}, "sites": [["K", "3a", 0, 0, 0], ["K", "9e", 0.5, 0, 0], ["Dy", "9d", 0.5, 0, 0.5], ["Pu", "3b", 0, 0, 0.5], ["S", "6c", 0, 0, 0.234], ["S", "18h", 0.165, 0.835, 0.0995]]}}, "values": {"formation_energy_eV_per_atom": -2.146, "energy_above_hull_meV_per_atom": 1, "band_gap_eV": 0.95, "density_g_per_cm3": 4.62, "volume_Å3_per_atom": 25.72, "magnetic_order_without_4f_moments": "ferromagnetic", "kind_of_order_is_decided_in_this_method": false, "net_moment_without_4f_moments_μB_per_formula_unit": 5.0, "band_gap_with_spin_orbit_eV": 0.81, "dimensions_of_bonding": 3, "is_polar": false, "nearest_neighbours_Å": {"Dy–S": 2.75, "Pu–S": 2.8, "K–S": 3.14}, "neighbours": {"K1": "6 S at 3.14 Å [KS₆ octahedron, angles 79 to 101°]", "K2": "6 S (2 at 3.17 and 4 at 3.18 Å) [KS₆ octahedron, angles 79 to 101°]", "Dy": "6 S (4 at 2.75 and 2 at 2.77 Å) [DyS₆ octahedron, angles 86 to 94°]", "Pu": "6 S at 2.80 Å [PuS₆ octahedron, angles 86 to 94°]", "S1": "3 Dy at 2.77 Å and 3 K at 3.17 Å", "S2": "2 Dy at 2.75 Å, 1 Pu at 2.80 Å and 3 K (1 at 3.14 and 2 at 3.18 Å)"}, "lowest_mixture_of_other_formulas": [{"formula": "KDyS2", "space_group": "R-3m", "share_of_atoms": 0.75, "formation_energy_eV_per_atom": -2.206, "structure_is_from": "the Materials Project"}, {"formula": "KPuS2", "space_group": "R-3m", "share_of_atoms": 0.25, "formation_energy_eV_per_atom": -1.972, "structure_is_by_analogy": true}], "energy_above_that_mixture_meV_per_atom": 1}, "notes_on_the_results": {"notes": ["Through its 6 S, Dy shares edges with 4 Dy and 2 Pu. Through its 6 S, Pu shares edges with 6 Dy. That count leaves out K.", "The formation energy is relative to bcc K, hcp Dy (taken without spin, though weak 5d moments would lower that metal by about 20 meV per atom in r²SCAN with 4f frozen), distorted δ-Pu (not its usual form, antiferromagnetic in r²SCAN+rVV10, unlike the real metal) and orthorhombic S₈.", "The magnetic order is undecided, since the lowest states are too close to rank with confidence.", "In VASP's r²SCAN, the gap with spin–orbit coupling is 0.80 eV, against 0.94 eV without it. Its band edges weren't searched for again with spin–orbit coupling, so its gap with that may be too wide."]}, "run_times": {"relaxation_and_ground_state": ["The learned potential PET-OMat, first guess at the structure, which DFT may not use (16 atoms): 8 s on 4 vCPUs (AMD EPYC).", "Our DFT code, r²SCAN+rVV10 single point, 2 runs (16 atoms, 3×3×3 k-mesh, spin-polarised): 36 s (light settings) and 42 s on 4 vCPUs (AMD EPYC).", "Our DFT code, r²SCAN+rVV10 single point, 19 runs (spin-polarised): from 12 s (16 atoms, 3×3×3 k-mesh, light settings) to 3.5 min (32 atoms, 64 k-points) on 16 vCPUs, summing to 12 min.", "Our DFT code, r²SCAN+rVV10 relaxation, 3 runs (spin-polarised): from 67 s (32 atoms, 15 k-points, 4 steps) to 2.4 min (16 atoms, 48 k-points, 9 steps) on 16 vCPUs (AMD EPYC), summing to 5.1 min.", "Our DFT code, r²SCAN+rVV10 single point with band energies, 2 runs (16 atoms, 120 k-points, spin-polarised): 41 s (bands at 29 k-points) and 57 s (bands at 107 k-points) on 16 vCPUs (AMD EPYC)."]}}